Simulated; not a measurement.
{"formula": "Ca2SiO4", "space_group": "P2_1/m", "property": "phonon spectrum", "method": {"name": "harmonic phonons by finite displacements in r²SCAN", "program": "Our DFT code for the forces and phonopy 4.13 for the interpolation, with our own scripts for the force constants and sums", "known_error": "In our tests of r²SCAN, 11 of 136 crystals with a measured structure had an imaginary mode, and in 7 crystals whose lowest mode was at 20i to 73i cm⁻¹, VASP's lay within 9 cm⁻¹ of it."}, "notes": ["The force constants are from frozen waves at 8 distinct wavevectors, on a superlattice that is at least 10 Å across.", "The LO–TO splitting is from Born charges and ε∞ found by perturbation theory in our DFT code with r²SCAN.", "The optical frequencies at Γ are without the shift of the longitudinal modes.", "The zone's boundary is listed only where a wave doubles the cell.", "The dispersion's lines are in the reciprocal axes of the conventional cell, and run from Γ up to the wave that doubles the primitive cell. A point with * is interpolated, which is least sure for the lowest branches, and can make a real mode imaginary. At ζ = 0 the longitudinal modes have their shift for that direction.", "A negative frequency is an imaginary one.", "Wavevectors q are in the reciprocal axes of the conventional cell.", "The remaining notes are on the crystal's structure and ground state.", "The gap in r²SCAN is typically 20 to 30% too narrow, by our tests."], "caution": "Some of these results are doubtful; see the notes after them.", "structure": {"cell": {"a": 5.308, "b": 6.992, "c": 5.472, "beta": 115.65}, "sites": [["Ca", "2a", 0, 0, 0], ["Ca", "2e", 0.2895, 0.25, 0.649], ["Si", "2e", 0.6474, 0.25, 0.3479], ["O", "2e", 0.3046, 0.25, 0.226], ["O", "2e", 0.7629, 0.25, 0.6823], ["O", "4f", 0.2406, 0.5618, 0.7463]], "relaxed_in": "r²SCAN", "starting_structure": "a calculated one from the Alexandria database"}, "values": {"has_imaginary_modes": true, "most_imaginary_frequency_cm-1": -74, "most_imaginary_at": "Γ", "highest_frequency_cm-1": 1025, "optical_frequencies_at_gamma_cm-1": [-74, 75, 81, 93, 157, 173, 177, 193, 210, 223, 242, 250, 250, 254, 260, 291, 294, 305, 306, 311, 336, 375, 389, 414, 447, 476, 498, 503, 530, 543, 545, 821, 825, 855, 858, 930, 933, 945, 975], "highest_longitudinal_frequency_at_gamma_cm-1": 1025, "frequencies_at_zone_boundary_cm-1": {"q = (1/2, 1/2, 1/2)": [-67, -67, 111, 111, 131, 131, 166, 166, 188, 188, 195, 195, 231, 231, 234, 234, 266, 266, 287, 287, 303, 303, 331, 331, 383, 383, 440, 440, 492, 492, 518, 518, 563, 563, 834, 834, 862, 862, 962, 962, 966, 966], "q = (0, 1/2, 0)": [-55, -55, 91, 91, 104, 104, 168, 168, 184, 184, 215, 215, 226, 226, 251, 251, 264, 264, 281, 281, 302, 302, 345, 345, 379, 379, 426, 426, 489, 489, 539, 539, 547, 547, 823, 823, 857, 857, 933, 933, 1007, 1007], "q = (1/2, 0, 1/2)": [-47, -11, 21, 84, 128, 129, 131, 142, 158, 168, 188, 201, 213, 232, 239, 248, 265, 268, 277, 287, 306, 311, 334, 346, 358, 408, 440, 466, 470, 508, 514, 540, 544, 570, 833, 836, 860, 863, 942, 955, 959, 993], "q = (0, 0, 1/2)": [-33, 58, 84, 115, 131, 137, 142, 149, 168, 192, 195, 196, 197, 224, 228, 263, 263, 271, 296, 308, 309, 316, 319, 333, 378, 411, 420, 439, 496, 502, 508, 531, 538, 565, 832, 837, 863, 908, 933, 944, 954, 965], "q = (1/2, 0, 0)": [49, 54, 70, 122, 122, 135, 150, 151, 160, 198, 209, 220, 225, 228, 240, 260, 267, 268, 296, 301, 303, 315, 322, 326, 372, 408, 417, 433, 495, 502, 504, 528, 538, 568, 823, 827, 872, 888, 932, 942, 955, 994], "q = (0, 1/2, 1/2)": [67, 67, 130, 130, 159, 159, 164, 164, 176, 176, 197, 197, 223, 223, 255, 255, 261, 261, 284, 284, 306, 306, 312, 312, 407, 407, 427, 427, 494, 494, 524, 524, 545, 545, 837, 837, 881, 881, 929, 929, 976, 976], "q = (1/2, 1/2, 0)": [81, 81, 141, 141, 158, 158, 161, 161, 177, 177, 214, 214, 236, 236, 241, 241, 265, 265, 292, 292, 300, 300, 318, 318, 399, 399, 420, 420, 492, 492, 524, 524, 547, 547, 825, 825, 883, 883, 933, 933, 981, 981]}, "dispersion_cm-1": {"(ζ, 0, 0)": {"ζ = 0": [0, 0, 0, 75, 81, 82, 93, 157, 177, 192, 193, 210, 223, 242, 250, 254, 254, 291, 293, 294, 306, 310, 336, 375, 383, 389, 414, 449, 480, 498, 503, 541, 543, 545, 823, 825, 858, 892, 930, 933, 975, 998], "ζ = 1/4*": [-40, 60, 69, 93, 118, 123, 144, 159, 169, 171, 196, 212, 220, 223, 240, 255, 261, 282, 299, 302, 309, 309, 326, 358, 380, 401, 411, 442, 487, 501, 503, 530, 541, 560, 823, 827, 864, 892, 932, 935, 966, 996], "ζ = 7/24*": [-41, 64, 74, 101, 128, 133, 140, 154, 165, 176, 196, 217, 219, 223, 240, 254, 263, 277, 300, 303, 309, 310, 325, 350, 378, 406, 410, 440, 489, 502, 503, 530, 540, 562, 823, 827, 866, 892, 932, 936, 963, 995], "ζ = 1/2": [49, 54, 70, 122, 122, 135, 150, 151, 160, 198, 209, 220, 225, 228, 240, 260, 267, 268, 296, 301, 303, 315, 322, 326, 372, 408, 417, 433, 495, 502, 504, 528, 538, 568, 823, 827, 872, 888, 932, 942, 955, 994]}, "(0, ζ, 0)": {"ζ = 0": [-74, 0, 0, 0, 75, 81, 95, 161, 173, 177, 195, 210, 223, 243, 250, 250, 254, 260, 291, 305, 305, 311, 336, 373, 389, 390, 414, 447, 476, 498, 530, 543, 545, 545, 821, 825, 855, 858, 933, 945, 975, 1025], "ζ = 1/4*": [-70, 30, 47, 53, 99, 112, 145, 146, 174, 174, 196, 213, 236, 242, 242, 251, 261, 264, 267, 298, 307, 315, 342, 362, 377, 385, 419, 439, 480, 496, 532, 544, 545, 547, 822, 825, 856, 858, 932, 938, 988, 1020], "ζ = 1/2": [-55, -55, 91, 91, 104, 104, 168, 168, 184, 184, 215, 215, 226, 226, 251, 251, 264, 264, 281, 281, 302, 302, 345, 345, 379, 379, 426, 426, 489, 489, 539, 539, 547, 547, 823, 823, 857, 857, 933, 933, 1007, 1007]}, "(0, 0, ζ)": {"ζ = 0": [0, 0, 0, 75, 81, 88, 93, 157, 176, 177, 193, 210, 223, 242, 250, 252, 254, 285, 291, 294, 306, 310, 336, 375, 381, 389, 414, 447, 486, 498, 503, 543, 545, 545, 825, 837, 858, 905, 930, 933, 973, 975], "ζ = 1/4*": [-17, 43, 61, 80, 112, 119, 148, 157, 163, 172, 184, 210, 216, 222, 243, 248, 263, 278, 299, 300, 306, 312, 324, 360, 379, 406, 412, 444, 491, 503, 503, 534, 541, 559, 829, 837, 860, 907, 932, 934, 966, 969], "ζ = 5/12*": [-33, 54, 81, 113, 126, 141, 143, 151, 166, 185, 185, 203, 204, 222, 231, 261, 263, 272, 296, 308, 309, 313, 319, 338, 378, 411, 418, 440, 495, 502, 507, 532, 538, 564, 831, 837, 863, 908, 933, 942, 956, 966], "ζ = 1/2": [-33, 58, 84, 115, 131, 137, 142, 149, 168, 192, 195, 196, 197, 224, 228, 263, 263, 271, 296, 308, 309, 316, 319, 333, 378, 411, 420, 439, 496, 502, 508, 531, 538, 565, 832, 837, 863, 908, 933, 944, 954, 965]}}, "density_of_states": {"bin_width_cm-1": 100, "percent_of_modes": [6, 18, 22, 13, 11, 10, 0, 0, 9, 9, 0], "percent_imaginary": 1.4}, "mean_frequency_cm-1": null, "zero_point_energy_meV_per_atom": null, "vibrational_entropy_J_per_K_mol_atoms": null, "isochoric_heat_capacity_J_per_K_mol_atoms": null}, "ground_state": {"method": "r²SCAN", "program": "our DFT code", "energy_above_hull_meV_per_atom": 35, "magnetic_order": "none"}, "notes_on_the_results": {"notes": ["There are imaginary modes at 5 of the 8 wavevectors that were calculated. The lowest calculated mode is 74i cm⁻¹ at Γ. It has 62% of its kinetic energy on O and 35% on Ca. O moves furthest. So the crystal would distort at 0 K, unless zero-point motion prevents it. Heat can make such a structure stable, which harmonic phonons can't show.", "The sums over the modes don't count as values, since they need every mode to be real. With every imaginary mode, which is 1.4% of all, taken as a real one of the same size, the sums over the zone give a mean frequency of 404 cm⁻¹, a zero-point energy of 75.1 meV per atom, and at 298 K an entropy of 19.3 and a heat capacity of 18.1 J/(K·mol of atoms). The lowest gap in the spectrum runs from 574 to 821 cm⁻¹.", "The remaining notes are on the crystal's structure and ground state.", "The crystal lies 35 meV per atom above another structure of this formula, a measured one (COD 9014595) in space group Pnma."]}, "run_times": {"this_property": ["Our DFT code, r²SCAN single point, 29 runs (14 atoms, 64 k-points): 13 to 17 s each on 4 vCPUs, summing to 7.3 min.", "Our DFT code, r²SCAN single point, 86 runs (28 atoms, 32 k-points): 5 to 14 s each on 16 vCPUs, summing to 12 min.", "Our DFT code, r²SCAN DFPT permittivity and Born charges with their ground state (14 atoms, 48 k-points, further k-points of its own for the field's response): 10 s on 16 vCPUs (AMD EPYC).", "phonopy, phonon spectrum and thermal properties from given force constants (14 atoms): 11 s on 4 vCPUs (Intel Xeon).", "phonopy, phonon density of states from given force constants (14 atoms): 2 s on 4 vCPUs (AMD EPYC).", "phonopy, phonon dispersion from given force constants (14 atoms): 1 s on 4 vCPUs (AMD EPYC).", "Together these used 3.7 vCPU-hours."]}}